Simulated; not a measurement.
{"formula": "V2W3Cr2", "space_group": "R-3m", "property": "orbital make-up of the electronic states", "method": {"name": "r²SCAN, with Löwdin's projections of the states", "program": "our DFT code", "known_error": "In our tests on 61 crystals, our DFT code and VASP agreed within 0.05 eV on a centre and 1 point on a share nine times in ten, but another choice of orbitals often changes a share by 10 to 60% of itself, and typically moves a centre by 0.1 eV, or by 0.3 for an early metal's d and 0.7 for a metal's p."}, "notes": ["Our DFT code projects the states on free atoms' orbitals, made orthogonal by Löwdin's method, and our own script averages over energy, so counts and shares are approximate.", "A shell's centre is the mean energy of the middle 80% of its filled states, over all its element's atoms, and its marks are the means around their 10% and 90% points. Its count includes its share of the bonds, so a formally empty shell has one too.", "Energies are from the Fermi level, and states are counted down to −17 eV. A shell may have gaps between its marks, so its centre is a mean and needn't be a level. Weight in a distant band can pull a mark far out, and the centre too.", "Densities of states are of both spins, and are converged to about 5%, except beside narrow peaks and in dips. Those at the Fermi level are averaged over about 0.1 eV, so beside a steep edge they take in its tail.", "The rest of the states lies in shells that aren't named, such as most elements' outer s, or in no orbital, as between the atoms. Most metals' empty p shells aren't projected on, so their neighbours' counts and shares take in part of that weight.", "These states are calculated without spin–orbit coupling, which would split W 5d.", "The remaining notes are on the crystal's structure and ground state.", "r²SCAN puts the magnetic metals Cr, Fe and Co too low in energy beside many of their compounds, so one that has been made can seem unstable, most of all where that element is among its competing phases."], "caution": "The crystal's structure or ground state is in some doubt; see the notes after the results.", "values": {"filled_shells": {"V 3d": {"electrons_per_atom": 3.8, "centre_eV": -1.81, "lower_mark_eV": -4.0, "upper_mark_eV": -0.5}, "W 5d": {"electrons_per_atom": 5.0, "centre_eV": -2.72, "lower_mark_eV": -4.4, "upper_mark_eV": -1.0}, "Cr 3d": {"electrons_per_atom": 5.2, "centre_eV": -1.84, "lower_mark_eV": -3.8, "upper_mark_eV": -0.6}}, "states_at_the_fermi_level_per_eV_per_atom": 0.41, "mean_states_per_eV_per_atom_in_ranges_from_the_fermi_level": {"−1.5 to 0 eV": 1.24, "−0.3 to 0 eV": 0.48, "0 to 0.3 eV": 0.44, "0 to 1.5 eV": 0.74}, "shares_at_the_fermi_level_percent": {"V 3d": 30, "Cr 3d": 24, "W 5d": 24, "the rest": 22}, "states_at_the_fermi_level_per_eV_per_atom_of_its_element": {"V 3d": 0.43, "W 5d": 0.23, "Cr 3d": 0.35}}, "structure": {"cell": {"a": 4.274, "c": 18.554}, "sites": [["V", "6c", 0, 0, 0.4251], ["W", "3a", 0, 0, 0], ["W", "6c", 0, 0, 0.1435], ["Cr", "6c", 0, 0, 0.2868]], "relaxed_in": "r²SCAN", "starting_structure": "a calculated one from the Alexandria database"}, "ground_state": {"method": "r²SCAN", "program": "our DFT code", "energy_above_hull_meV_per_atom": 94, "magnetic_order": "ferrimagnetic", "kind_of_order_is_decided_in_this_method": false}, "notes_on_the_results": {"notes": ["Within 1.5 eV of the Fermi level the density of states, per eV and atom and averaged over about 0.1 eV, is highest (1.86) at −1.10 eV. It stays above half of that from −2.68 to −0.48 eV, which reaches beyond those 1.5 eV. Within 1.5 eV of the Fermi level it is lowest (0.41) at the Fermi level.", "The remaining notes are on the crystal's structure and ground state.", "DFT often gives a metal weak moments that the real one lacks, so this one's may not be real."]}, "run_times": {"this_property": ["Our DFT code, r²SCAN single point with density of states (7 atoms, 10×10×10 k-mesh, 18×18×18 k-mesh for the density of states, spin-polarised): 53 s on 16 vCPUs (AMD EPYC)."]}}